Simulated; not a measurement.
{"formula": "La2Zn4In3Al", "space_group": "P-4m2", "property": "optical response and colour of a metal", "method": {"name": "r²SCAN", "program": "dft", "known_error": "In our tests on 21 metals, its reflectance near 633 nm missed the measured one by 4 percentage points in the median, but by 19 to 28 in copper, TiN and AuAl₂, and in an earlier test by 38 in VN."}, "notes": ["The spectrum is that of independent particles, without local fields or spin–orbit coupling. The free electrons' damping isn't calculated, but taken as 0.1 eV. The transitions between bands are smeared by 0.1 eV, and their lifetimes, which would smooth peaks and dips, are left out.", "A reflectance is a flat surface's at normal incidence, and the colour is that of its mirror reflection in daylight. They and ε are means over polarisations. The film is free-standing and has that mean ε, and the sunlight is AM1.5G. The sphere is far smaller than the wavelength, and a value for a range is a mean over photon energy.", "r²SCAN misplaces the f levels of La, so the transitions from or to them are unreliable.", "The lowest plasmon is taken as the first energy at which ε₁ rises through zero with an ε₂ under 2, or under 5 if that zero is sharp. The strongest peak of energy loss can lie far higher. Over 8 eV ε₁ often grazes zero, so the plasmon can be many eV wide, and another zero could have counted. Its energy hasn't been tested against measurement."], "structure": {"cell": {"a": 4.442, "c": 11.213}, "sites": [["La", "2g", 0, 0.5, 0.2514], ["Zn", "1a", 0, 0, 0], ["Zn", "1b", 0.5, 0.5, 0], ["Zn", "2g", 0, 0.5, 0.6337], ["In", "1c", 0.5, 0.5, 0.5], ["In", "2g", 0, 0.5, 0.8657], ["Al", "1d", 0, 0, 0.5]], "relaxed_in": "r²SCAN", "starting_structure": "a calculated one from the Alexandria database"}, "values": {"unscreened_plasma_energy_of_free_electrons_eV": 4.57, "least_unscreened_plasma_energy_over_polarisations_eV": 3.97, "polarisation_of_plasmon_and_onset": "across c", "lowest_plasmon_eV": 12.35, "interband_onset_eV": null, "reflectance_percent": {"450 nm": 57, "550 nm": 56, "633 nm": 58, "650 nm": 59}, "permittivity_at_633_nm": {"ε1": -1.9, "ε2": 25}, "interband_ε2": {"0.5 eV": 32, "0.75 eV": 31, "1 eV": 33, "1.25 eV": 28, "1.5 eV": 24, "2 eV": 24, "3 eV": 17, "5 eV": 6.4}, "plasmonic_quality_−ε1/ε2_at_633_nm": 0.07, "colour_CIELAB": {"L*": 80, "a*": 2, "b*": 0, "C*": 2}, "sunlight_absorbed_by_an_opaque_piece_percent": 41, "daylight_through_a_10_nm_film_percent": 20, "width_of_hyperbolic_range_eV": 0.0, "absorption_of_a_small_sphere_in_water_um2_per_um3": {"400 to 700 nm": 13, "700 to 1350 nm": 4.9}, "mean_interband_ε2_from_800_to_2500_nm": 30}, "ground_state": {"method": "r²SCAN", "program": "dft", "energy_above_hull_meV_per_atom": 44, "magnetic_order": "none"}, "notes_on_the_results": {"notes": ["The free electrons' plasma energy is 4.57 eV (4.8 across c and 4.0 along c). The plasmon is given for light polarised across c, where the crystal conducts best. That polarisation's ε₁ first rises through zero at 1.31 eV, but with an ε₂ of 26 that is too damped to count as a plasmon. The lowest zero that is sharp, or has little loss, is the plasmon at 12.35 eV.", "For light polarised across c, the ε₂ of the transitions between bands is already over 1 at 0.3 eV, the lowest energy that is looked at, so no onset is given. A clear window, in which it stays under 1 just above the plasmon, is looked for only where the plasmon lies under 5 eV.", "At 633 nm, depending on the polarisation, it reflects 60% across c and 55% along c, a contrast of 5 points.", "The absorption of a small sphere of it in water has no strong, clear peak between 0.5 and 5 eV, but rises to 70 μm² per μm³ by 5 eV. The sphere's plasmon needs ε₁ near −3.5 and a small ε₂.", "From 2.19 eV to 2.76 eV, ε₁ is negative for one polarisation and positive for another, and that is the widest of several such stretches. But to count as hyperbolic it has to be larger in size than ε₂ in both, and no such range is 0.05 eV wide. Within that stretch it comes nearest at 2.44 eV, where ε is −2.7 + 21i across c and 1.9 + 18i along c."]}, "run_times": {"this_property": ["r²SCAN single point with independent-particle optics (10 atoms, 256 k-points, 128-point k-mesh for the optics, 144 bands, k·p interpolation between the k-points): 1.8 min on 4 vCPUs (AMD EPYC)."]}}